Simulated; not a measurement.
{"formula": "Mg2PdZn2", "space_group": "C2/c", "property": "orbital make-up of the electronic states", "method": {"name": "r²SCAN, with Löwdin's projections of the states", "program": "our DFT code", "known_error": "In our tests on 61 crystals, our DFT code and VASP agreed within 0.05 eV on a centre and 1 point on a share nine times in ten, but another choice of orbitals often changes a share by 10 to 60% of itself, and typically moves a centre by 0.1 eV, or by 0.3 for an early metal's d and 0.7 for a metal's p."}, "notes": ["Our DFT code projects the states on free atoms' orbitals, made orthogonal by Löwdin's method, and our own script averages over energy, so counts and shares are approximate.", "A shell's centre is the mean energy of the middle 80% of its filled states, over all its element's atoms, and its marks are the means around their 10% and 90% points. Its count includes its share of the bonds, so a formally empty shell has one too.", "In our tests against measurement (in arXiv:1505.05245 and arXiv:2007.11150), r²SCAN put the d states of Zn and Cd 1.6 to 3.2 eV too high.", "Energies are from the Fermi level, and states are counted down to −12 eV, or −17 for Zn 3d. A shell may have gaps between its marks, so its centre is a mean and needn't be a level. Weight in a distant band can pull a mark far out, and the centre too.", "Densities of states are of both spins, and are converged to about 5%, except beside narrow peaks and in dips. Those at the Fermi level are averaged over about 0.1 eV, so beside a steep edge they take in its tail."], "caution": "Some of these results are doubtful; see the notes after them.", "structure": {"cell": {"a": 9.208, "b": 5.307, "c": 7.187, "beta": 109.74}, "sites": [["Mg", "8f", 0.1707, 0.1196, 0.1392], ["Pd", "4e", 0, 0.7468, 0.25], ["Zn", "8f", 0.1116, 0.3564, 0.4683]], "relaxed_in": "r²SCAN", "starting_structure": "a calculated one from the Alexandria database"}, "values": {"filled_shells": {"Pd 4d": {"electrons_per_atom": 9.6, "centre_eV": -3.32, "lower_mark_eV": -4.5, "upper_mark_eV": -2.3}, "Zn 3d": {"electrons_per_atom": 10.0, "centre_eV": -7.59, "lower_mark_eV": -7.9, "upper_mark_eV": -7.3}}, "states_at_the_fermi_level_per_eV_per_atom": 0.31, "mean_states_per_eV_per_atom_in_ranges_from_the_fermi_level": {"−1.5 to 0 eV": 0.33, "−0.3 to 0 eV": 0.32, "0 to 0.3 eV": 0.31, "0 to 1.5 eV": 0.26}, "shares_at_the_fermi_level_percent": {"Pd 4d": 8, "Zn 3d": 1, "the rest": 91}, "states_at_the_fermi_level_per_eV_per_atom_of_its_element": {"Pd 4d": 0.12, "Zn 3d": 0.006}}, "ground_state": {"method": "r²SCAN", "program": "our DFT code", "energy_above_hull_meV_per_atom": 89, "magnetic_order": "none"}, "notes_on_the_results": {"notes": ["Within 1.5 eV of the Fermi level the density of states, per eV and atom and averaged over about 0.1 eV, is highest (0.36) at the lower end of that range. Within 1.5 eV of the Fermi level it is lowest (0.20) at the upper end of that range.", "The rest of the states lies in shells that aren't named, such as most elements' outer s, or in no orbital, as between the atoms. At the Fermi level it is so large that the named shells are a poor description. Most metals' empty p shells aren't projected on, so their neighbours' counts and shares take in part of that weight."]}, "run_times": {"this_property": ["Our DFT code, r²SCAN single point with density of states (10 atoms, 384 k-points, 2,250-point k-mesh for the density of states): 23 s on 16 vCPUs (AMD EPYC)."]}}